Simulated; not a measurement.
{"formula": "AgGaS2", "space_group": "I-42d", "property": "surface energy and band edges", "of": {"face": "(1 0 1)", "terminations": ["Ag, with S at 0.63 Å beneath it as cut", "S, with Ga at 0.43 Å beneath it as cut"]}, "method": {"name": "r²SCAN on a slab, with HSE06 for the band edges that are marked so", "program": "dft", "known_error": "In our tests on ten faces, ionisation energies were on average 0.4 eV off in HSE06 and 0.8 in r²SCAN, and up to 1.1 and 1.7 too low (MgO), and seven faces' affinities 0.3 and 0.4 eV off on average, and up to 0.9 and 1.2; the surface energy is untested."}, "notes": ["The cut breaks 8.8 Ag–S (2.56 Å) and 2.9 Ga–S (2.29 Å) bonds per nm², for the two new faces together.", "The slab's two sides differ, so its energy and stress are their means, and any pair of numbers is in the order of the terminations.", "The slab is bare and stoichiometric. A learned potential (PET-OMat) chose its cut and starting positions, from which r²SCAN relaxed it, with its middle held. A reconstruction may have been missed.", "The remaining notes are on the crystal's structure and ground state.", "r²SCAN puts Cu's and Ag's filled d levels too high, so such a compound's gap is typically 0.6 to 1.1 eV too narrow, and can close."], "values": {"mean_surface_energy_J_per_m2": 0.47, "ionisation_energy_eV": [5.75, 6.14], "electron_affinity_eV": [4.18, 4.57], "ionisation_energy_hse06_eV": [6.19, 6.6], "electron_affinity_hse06_eV": [3.94, 4.35], "mean_tensile_surface_stress_averaged_over_directions_N_per_m": -0.1, "outer_atoms_move_out_from_slab_middle_A": [{"Ag": -0.78}, {"S": -0.07}]}, "structure": {"cell": {"a": 5.756, "c": 10.392}, "sites": [["Ag", "4a", 0, 0, 0], ["Ga", "4b", 0, 0, 0.5], ["S", "8d", 0.2893, 0.25, 0.125]], "relaxed_in": "r²SCAN", "starting_structure": "a calculated one from the Materials Project", "slab": {"atoms": 32, "thickness_A": 20.1, "surface_cell": {"a": 5.76, "b": 6.6, "gamma": 115.9}}}, "ground_state": {"method": "r²SCAN", "program": "dft", "energy_above_hull_meV_per_atom": 0, "magnetic_order": "none"}, "notes_on_the_results": {"notes": ["Relaxing forms new Ag–Ag bonds of 2.85 Å.", "Another cut of this face gives 0.47 J/m², as the mean of its two sides.", "The remaining notes are on the crystal's structure and ground state.", "The crystal's relaxation began in space group Cc with 8 atoms in the primitive cell, and ended within 0.03 Å of the higher symmetry of space group I-42d."]}, "run_times": {"this_property": ["The learned potential PET-OMat, screening and relaxations of candidate slabs, 3 runs (at most 128 atoms): from 64 s (1 face) to 6.3 min (13 faces) on 16 vCPUs (AMD EPYC), summing to 8.9 min.", "r²SCAN relaxation in a fixed cell, 8 runs (cell with vacuum): from 31 s (24 atoms, 9 k-points, 3 steps) to 7.0 min (72 atoms, 6 k-points, 5 steps) on 16 vCPUs, summing to 14 min.", "r²SCAN single point, 11 runs (cell with vacuum): from 12 s (24 atoms, 16 k-points) to 1.8 min (72 atoms, 8 k-points) on 16 vCPUs, summing to 6.4 min.", "r²SCAN single point, 6 runs: from 8 s (8 atoms, 96 k-points) to 20 s (24 atoms, 6 k-points, cell with vacuum) on 4 vCPUs (AMD EPYC), summing to 82 s.", "r²SCAN single point with band energies, 4 runs (cell with vacuum): from 64 s (32 atoms, 16 k-points, bands at 29 k-points) to 8.3 min (72 atoms, 8 k-points, bands at 22 k-points) on 16 vCPUs (AMD EPYC), summing to 12 min.", "r²SCAN single point with band energies, 2 runs (8 atoms, bands at 1 k-point): 4 s (48 k-points) and 8 s (60 k-points) on 4 vCPUs (AMD EPYC).", "HSE06 single point with band energies (8 atoms, 60 k-points, bands at 1 k-point): 43 s on 16 vCPUs (Intel Xeon).", "HSE06 single point, 4 runs (cell with vacuum): from 89 s (24 atoms, 4 k-points) to 8.5 min (48 atoms, 3 k-points) on 16 vCPUs, summing to 15 min.", "Together these used 15 vCPU-hours.", "These runs were for 4 cuts of its faces together."]}}